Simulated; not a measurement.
{"formula": "CsSbS2", "space_group": "P2_1/c", "property": "an insulator's gap by self-consistent GW, with excitons in the screening", "method": {"name": "QSGW with the vertex, starting from the crystal as relaxed in r²SCAN+rVV10", "program": "VASP 6.6.1; our DFT code", "as_run": ["QSGW with the vertex, by VASP on top of our DFT code's G₀W₀, on the structure that r²SCAN+rVV10 relaxed in our DFT code, without spin–orbit coupling or phonons. Starting from HSE06, the levels and orbitals are iterated in both G and the screening, first plainly and then with the attraction between electrons and holes in the screening."], "by_quantity": ["band gap, least direct gap: QSGW with the vertex"], "in_general": "Quasiparticle self-consistent GW, with a vertex that adds the attraction between electrons and holes to its screening, and so removes most of plain QSGW's excess. A like method missed measured gaps by 0.3 eV on average over 101 crystals (Großmann and colleagues, 2025). Spin–orbit coupling and phonons, which both narrow gaps, are left out. Our DFT code calculates the first step and VASP the further cycles. Our own scripts extrapolate the first step in plane waves and k-points, add the cycles' change, corrected for their coarse mesh, and interpolate onto denser bands.", "caveats": ["The vertex's step is from 3 k-points, with 52 filled bands and 64 empty ones. The numerical error is about ±0.26 eV, its largest part from the vertex's bands and cycles."]}, "notes": ["QSGW with the vertex, by VASP on top of our DFT code's G₀W₀, on the structure that r²SCAN+rVV10 relaxed in our DFT code, without spin–orbit coupling or phonons. Starting from HSE06, the levels and orbitals are iterated in both G and the screening, first plainly and then with the attraction between electrons and holes in the screening.", "The attraction between electrons and holes makes the electrons screen more strongly, and that is what narrows the gap."], "structure": {"cell": {"a": 7.539, "b": 9.802, "c": 7.121, "beta": 102.32}, "sites": [["Cs", "4e", 0.1564, 0.0688, 0.2896], ["Sb", "4e", 0.4059, 0.6675, 0.3617], ["S", "4e", 0.1849, 0.7452, 0.547], ["S", "4e", 0.3174, 0.0655, 0.8019]], "relaxed_in": "r²SCAN+rVV10", "starting_structure": "a measured one from the Crystallography Open Database"}, "values": {"band_gap_by_QSGW_with_the_vertex_in_eV": 3.29, "least_direct_gap_by_QSGW_with_the_vertex_in_eV": 3.45}, "notes_on_the_results": {"notes": ["Band gap by QSGW with the vertex: 3.29 eV, indirect, from a point near k = (0.05, 0, 0.34) to the zone-boundary point k = (0.5, 0, 0). The least direct gap is 3.45 eV, at a point near k = (0.5, 0.33, 0). Here k is in the reciprocal axes of the conventional cell.", "Between the two edge states HSE06 gives a gap of 2.63 eV, one step of GW from it gives 3.31, QSGW gives 3.60 and QSGW with the vertex gives 3.29.", "Spin–orbit coupling narrows r²SCAN's gap by 0.03 eV, which isn't included."], "on_the_method": {"uncertainty_of_the_calculation": {"band gap": "0.26 eV"}}}, "run_times": {"this_calculation": ["Our DFT code, G₀W₀@HSE06 quasiparticle energies with their ground state (16 atoms, 2×2×2 k-mesh, 1,239 bands, 100 eV screening cutoff): 82 s on 16 vCPUs (Intel Xeon).", "Our DFT code, G₀W₀@HSE06 quasiparticle energies with their ground state (16 atoms, 16 k-points, 1,239 bands, 100 eV screening cutoff): 2.4 min on 60 vCPUs (AMD EPYC).", "Our DFT code, G₀W₀@r²SCAN quasiparticle energies with their ground state, 2 runs (16 atoms, 2 k-points): 28 s (1,239 bands, 100 eV screening cutoff) and 99 s (1,340 bands, 105 eV screening cutoff) on 4 vCPUs (Intel Xeon).", "Our DFT code, G₀W₀@r²SCAN quasiparticle energies with their ground state (16 atoms, 2 k-points, 2,558 bands, 165 eV screening cutoff): 89 s on 16 vCPUs (Intel Xeon).", "Our DFT code, G₀W₀@r²SCAN quasiparticle energies with their ground state (16 atoms, 2 k-points, 4,978 bands, 260 eV screening cutoff): 4.7 min on 60 vCPUs (AMD EPYC).", "Our DFT code, r²SCAN+rVV10 single point with band energies, 2 runs (16 atoms, 20 k-points): 9 s (bands at 1 k-point) and 10 s (bands at 2 k-points) on 4 vCPUs (Intel Xeon).", "Our DFT code, r²SCAN single point (16 atoms, 20 k-points): 7 s on 4 vCPUs (AMD EPYC).", "Our DFT code, r²SCAN single point (16 atoms, 90 k-points): 12 s on 16 vCPUs (Intel Xeon).", "Our DFT code, r²SCAN single point with band energies, 2 runs (16 atoms, 20 k-points): 7 s (bands at 61 k-points) and 12 s (bands at 66 k-points) on 16 vCPUs.", "Our DFT code, r²SCAN single point with band energies, 2 runs (16 atoms, 20 k-points): 7 s (bands at 4 k-points) and 11 s (bands at 15 k-points) on 4 vCPUs (AMD EPYC).", "Our DFT code, r²SCAN+SOC single point with band energies (16 atoms, 20 k-points, with a search for the band edges over many further k-points): 33 s on 16 vCPUs (Intel Xeon)."]}}